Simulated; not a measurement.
{"formula": "Y2PdCu", "space_group": "P2_1/m", "property": "electric field gradients and quadrupole couplings", "method": {"name": "r²SCAN", "program": "our DFT code", "known_error": "In our tests on 74 crystals, 83 quadrupole couplings of various elements lay typically 10% from the measured ones, and within 25% four times in five, though small ones can be far off."}, "notes": ["The gradients are for atoms at rest. Vzz is the tensor's principal value of largest size. A coupling is the size of eQVzz/h, for the isotope's tabulated quadrupole moment Q (Stone, IAEA, INDC(NDS)-0833, 2021). A site's number counts its element's sites in the structure's order.", "The gradient at Pd is what is left of large parts that cancel. In our repeats of gradients over 0.3 × 10²¹ V/m² that passed our other checks, our DFT code's and VASP's sizes differed by over a quarter at 3 of 36 sites of Pd and 12 of 55 of Pt."], "caution": "Some of these results are doubtful; see the notes after them.", "structure": {"cell": {"a": 5.513, "b": 4.514, "c": 7.529, "beta": 110.07}, "sites": [["Y", "2e", 0.2227, 0.25, 0.4302], ["Y", "2e", 0.2232, 0.25, 0.9316], ["Pd", "2e", 0.6548, 0.25, 0.7871], ["Cu", "2e", 0.6532, 0.25, 0.29]], "relaxed_in": "r²SCAN", "starting_structure": "a calculated one from the Open Quantum Materials Database"}, "values": {"sites": {"Y1": {"Vzz_1e21_V_per_m2": 2.26, "asymmetry": 0.75}, "Y2": {"Vzz_1e21_V_per_m2": 1.6, "asymmetry": 0.2}, "Pd": {"Vzz_1e21_V_per_m2": -8.49, "asymmetry": 0.15, "isotope": "105Pd", "quadrupole_coupling_size_MHz": 135, "highest_NQR_line_MHz": 40.5}, "Cu": {"Vzz_1e21_V_per_m2": -4.04, "asymmetry": 0.34, "Vzz_axis": "along b", "isotope": "63Cu", "quadrupole_coupling_size_MHz": 21.5, "highest_NQR_line_MHz": 10.9}}}, "ground_state": {"method": "r²SCAN", "program": "our DFT code", "energy_above_hull_meV_per_atom": 0, "magnetic_order": "none"}, "notes_on_the_results": {"notes": ["By Löwdin's projections, Cu's d orbitals hold 9.71 electrons, and dxy + dx²−y² − (dxz + dyz)/2 − dz² is 0.00, with z along the axis of Vzz. These counts move charge from anions to cations, so they compare only between sites with like neighbours, and to about 0.03 electron. A positive imbalance makes Vzz more positive, but uneven p orbitals, which aren't counted, often outweigh it.", "At Y1, Y2 and Pd, a coarser mesh of k-points may change the gradient by up to a quarter, or by 0.04 × 10²¹ V/m² where it is small.", "The remaining notes are on the crystal's structure and ground state.", "Learned potentials relaxed some other structures of this formula and put them higher, and DFT didn't calculate them, so one may still be lower."]}, "run_times": {"this_property": ["Our DFT code, r²SCAN single point with electric field gradients, 2 runs (8 atoms): 17 s (1,080 k-points) and 41 s (2,288 k-points) on 16 vCPUs (AMD EPYC).", "Our DFT code, r²SCAN single point (8 atoms, 490 k-points): 16 s on 16 vCPUs (AMD EPYC).", "Together these used 20 vCPU-minutes."]}}